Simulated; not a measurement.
{"formula": "Tl4V2O7", "space_group": "P-3m1", "property": "lattice thermal conductivity", "of": {"temperature_K": 600}, "method": {"name": "the phonons' Boltzmann equation with three-phonon, four-phonon and isotope scattering, and wave-like tunnelling between branches, on forces from r²SCAN", "program": "The DFT code, phono3py 4.13 and FourPhonon 1.3, with our own scripts for the force constants", "known_error": "In our tests near 300 K, some in PBEsol, crystals that were too anharmonic for this method or had imaginary modes came out at 0.3 to 4 times the measured value."}, "notes": ["An element's sites are numbered in the order in which the structure lists them.", "Wavevectors q are in the reciprocal axes of the conventional cell.", "The vibrations are calculated without spin–orbit coupling, which can shift them with such heavy atoms.", "The remaining notes are on the crystal's structure and ground state.", "In our tests on thirteen oxides of pentavalent V, the gap in r²SCAN was from 13% narrower than the measured one to 30% wider, and more often wider.", "With spin–orbit coupling a gap in r²SCAN is usually too narrow, so it needn't be nearer the real one than the gap without."], "caution": "Some of these results are doubtful; see the notes after them.", "structure": {"cell": {"a": 5.955, "c": 7.734}, "sites": [["Tl", "2d", "1/3", "2/3", 0.0873], ["Tl", "2d", "1/3", "2/3", 0.5778], ["V", "2c", 0, 0, 0.2327], ["O", "1a", 0, 0, 0], ["O", "6i", 0.1556, 0.8444, 0.3014]], "relaxed_in": "r²SCAN", "starting_structure": "a measured one from the Crystallography Open Database"}, "values": {"conductivity_W_per_m_K": null}, "ground_state": {"method": "r²SCAN", "program": "dft", "energy_above_hull_meV_per_atom": 0, "magnetic_order": "none"}, "notes_on_the_results": {"notes": ["The conductivity isn't settled, since at 600 K the calculated widths of its phonons are on average 39.8% of their frequencies, counting none as over 100%, and we trust this perturbation theory only up to 8%. Without four-phonon scattering, whose calculated rates are unsure once they are so high, the mean width would be 16.1%. The fitted force constants give no imaginary phonon.", "The solution itself came to 0.53 W/(m K), as a mean over directions. That and the figures below may be far off, and count as no values. In our tests, crystals that were too anharmonic mostly came out at 0.4 to 0.9 times their measured conductivities, but CuI at 4 times. The force constants were fitted to the forces in 88 randomly displaced supercells, with Born charges found by perturbation theory with r²SCAN.", "By direction, the solution came to 0.53 W/(m K) in the plane of a and b, and 0.52 along c.", "The heat capacity is 2.12 MJ/(m³ K). In displacements as large as classical thermal motion's, the cubic forces are 23% of the harmonic ones. The strongest bonds set that figure, which says little of a loosely held atom. Over all the modes, most of which carry little heat, the phonons' widths are on average 39.8% of their frequencies, and would be 16.1% without four-phonon scattering. Four-phonon collisions make 49% of the scattering of those that carry the heat.", "Half of the heat is carried by phonons below 254 cm⁻¹, and nine tenths below 820, in a spectrum that reaches 901 and whose widest gap runs from 480 to 739. Half is carried by free paths of over 0.28 nm, in modes that hold 6.6% of the heat capacity. Half is carried by phonons that are faster than 1.3 km/s, and half by those that live longer than 0.22 ps. These medians follow whichever modes still carry the heat, so more scattering can raise them.", "By frequency, in steps of 100 cm⁻¹ from zero, the shares of the heat are 37, 10, 4, 24, 9, 0, 0, 5 and 11%. By branch, counted from the lowest at each wavevector, the first 6 carry 4, 12, 3, 3, 2 and 2%, and the other 33 together 75%.", "These are the 8 modes with the largest shares of the heat on this mesh of 567 wavevectors, each with its number of equivalent wavevectors, its frequency, speed and lifetime, and their joint share: branch 2 at q = (1/9, 0, 0), ×6, 9 cm⁻¹, 1.3 km/s, 5.1 ps, 4.2%; branch 2 at q = (1/9, 0, 1/7), ×6, 15 cm⁻¹, 1.6 km/s, 2.1 ps, 2.3%; branch 1 at q = (1/9, 0, 0), ×6, 9 cm⁻¹, 1.1 km/s, 2.9 ps, 1.8%; branch 2 at q = (0, 1/9, 1/7), ×6, 15 cm⁻¹, 1.4 km/s, 1.9 ps, 1.5%; branch 31 at q = (1/9, 1/9, 2/7), ×12, 369 cm⁻¹, 2.2 km/s, 0.29 ps, 0.8%; branch 31 at q = (1/9, 2/9, 2/7), ×12, 364 cm⁻¹, 2.3 km/s, 0.26 ps, 0.7%; branch 31 at q = (2/9, 1/9, 2/7), ×12, 365 cm⁻¹, 2.2 km/s, 0.27 ps, 0.7%; branch 31 at q = (1/9, 1/9, 1/7), ×12, 353 cm⁻¹, 2.6 km/s, 0.18 ps, 0.7%. The modes nearest Γ also stand for the longer waves that the mesh misses, so their shares, and those of the lowest frequencies, depend on the mesh. The four-phonon rates are sampled at random, so the lifetime and share of a mode that is scattered mostly that way can be far off.", "It would be 21% higher without four-phonon scattering, the same with one isotope of each element, and the same by relaxation times. Tunnelling between modes gives 87% of it, or 0.46 W/(m K), which is left out of the shares of the heat above. In grains of 100 nm, whose walls scatter every phonon, it is 0.53 W/(m K), or 100% as much. That includes 0.46 W/(m K) of tunnelling, which was calculated again with the walls' scattering added to the modes' widths. Of the heat in those grains, tunnelling aside, half is carried below 256 cm⁻¹ and nine tenths below 821, and the lowest three branches carry 18%. Tunnelling isn't calculated again for the mean values without four-phonon scattering and with one isotope of each element, but is held at 0.46 W/(m K).", "By the fitted force constants, the lowest optical mode at Γ is 28 cm⁻¹, moving the atoms mostly perpendicular to c, with 92% of its kinetic energy on Tl (59% on Tl2 and 33% on Tl1); and the lowest mode of the waves that double the cell, at L, is 13 cm⁻¹, moving the atoms mostly perpendicular to c, with 99% of its kinetic energy on Tl (99% on Tl2). Under 40 cm⁻¹ the fit can be off by tens of cm⁻¹, and can hide a weak instability. A mode can be low because its atoms are heavy, so these shares needn't show which atom is held most loosely.", "At 600 K its phonons are strongly damped. Heat then also shifts their frequencies, which is left out, and can change the value by a third or more. The widths and the four-phonon share may be too high, and the conductivity too low, since the crystal has stiff bonds, with phonons up to 901 cm⁻¹, and where such bonds swing, as in a molecular ion, this method can overstate four-phonon scattering.", "A separate calculation of its harmonic spectrum, by frozen waves, found no imaginary mode at its own wavevectors."]}, "run_times": {"this_property": ["Drawing of randomly displaced supercells: 2 s on 4 vCPUs (AMD EPYC).", "r²SCAN single point, 40 runs: from 9 s (65 atoms, 4 k-points) to 21 s (65 atoms, 2×2×2 k-mesh) on 16 vCPUs, summing to 8.0 min.", "r²SCAN single point, 52 runs: from 11 s (39 atoms, 4 k-points) to 30 s (39 atoms, 2×2×2 k-mesh) on 4 vCPUs (AMD EPYC), summing to 18 min.", "r²SCAN DFPT permittivity and Born charges with their ground state (13 atoms, 100 k-points, further k-points of its own for the field's response): 17 s on 16 vCPUs (AMD EPYC).", "phono3py and FourPhonon, phonon Boltzmann transport with three-phonon scattering and randomly sampled four-phonon processes, after a fit of force constants to given forces (13 atoms, 567 three-phonon q-points): 4.3 min on 16 vCPUs (Intel Xeon).", "Together these used 4.5 vCPU-hours."]}}